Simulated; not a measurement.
{"formula": "KPb2Br5", "space_group": "I4/mcm", "property": "infrared spectrum", "method": {"name": "r²SCAN+rVV10, from the harmonic vibrations at Γ and the Born charges, with the response to a field in r²SCAN", "program": "dft", "known_error": "In our tests of r²SCAN on 200 measured infrared and Raman lines of 41 crystals, half of the frequencies were within 1.6% and nine in ten within 7%, soft ones worst, but no intensity was compared with a measurement."}, "notes": ["By symmetry, the optical modes are 3A1g + 2B1g + 3B2g + 5Eg, seen in Raman spectra alone; 4A2u + 7Eu, seen in infrared spectra alone; and 2A1u + 3A2g + 3B1u + B2u, seen in neither.", "Only a few kinds of bond are examined in naming a mode's motion, so it may also stretch others.", "The lines are at their harmonic, transverse frequencies. Stability away from Γ wasn't calculated. Intensities are areas, averaged over directions and for a mole of the formula as it's written. A relative one has the largest as 100, and is null where symmetry forbids the line. Brackets give the direction of the field that is absorbed. Only the main shares of the kinetic energy are given.", "The values leave out spin–orbit coupling.", "The remaining notes are on the crystal's structure and ground state.", "Without spin–orbit coupling, the gap in r²SCAN+rVV10 of a halide of Tl or Pb is typically about 10% too narrow.", "With spin–orbit coupling a gap in r²SCAN+rVV10 is usually too narrow, so it needn't be nearer the real one than the gap without."], "values": {"infrared_active_lines": 11, "strongest_line_cm-1": 41, "its_intensity_km_per_mol": 409, "total_intensity_km_per_mol": 1039, "highest_polar_longitudinal_frequency_cm-1": 155, "lines": [{"frequency_cm-1": 33, "symmetry": "Eg", "relative_intensity": null, "raman_active": true, "kinetic_energy": "Pb 84%"}, {"frequency_cm-1": 33, "symmetry": "B1u", "relative_intensity": null, "raman_active": false, "kinetic_energy": "Pb 96%"}, {"frequency_cm-1": 39, "symmetry": "A1u", "relative_intensity": null, "raman_active": false, "kinetic_energy": "Br 100%"}, {"frequency_cm-1": 41, "symmetry": "Eu (⊥ c)", "relative_intensity": 100, "raman_active": false, "kinetic_energy": "Br 51%, Pb 43%", "motion": "stretches Pb–Br"}, {"frequency_cm-1": 43, "symmetry": "B1g", "relative_intensity": null, "raman_active": true, "kinetic_energy": "Pb 99%"}, {"frequency_cm-1": 52, "symmetry": "Eu (⊥ c)", "relative_intensity": 16, "raman_active": false, "kinetic_energy": "Pb 87%"}, {"frequency_cm-1": 58, "symmetry": "A2g", "relative_intensity": null, "raman_active": false, "kinetic_energy": "Pb 46%, Br 42%", "motion": "stretches Pb–Br"}, {"frequency_cm-1": 58, "symmetry": "A1g", "relative_intensity": null, "raman_active": true, "kinetic_energy": "Pb 89%"}, {"frequency_cm-1": 62, "symmetry": "B1u", "relative_intensity": null, "raman_active": false, "kinetic_energy": "Br 100%", "motion": "stretches Pb–Br"}, {"frequency_cm-1": 66, "symmetry": "Eg", "relative_intensity": null, "raman_active": true, "kinetic_energy": "Br 86%"}, {"frequency_cm-1": 71, "symmetry": "B2u", "relative_intensity": null, "raman_active": false, "kinetic_energy": "Br 100%"}, {"frequency_cm-1": 71, "symmetry": "B2g", "relative_intensity": null, "raman_active": true, "kinetic_energy": "Pb 66%, Br 34%"}, {"frequency_cm-1": 71, "symmetry": "Eu (⊥ c)", "relative_intensity": 23, "raman_active": false, "kinetic_energy": "Br 94%", "motion": "stretches Pb–Br"}, {"frequency_cm-1": 72, "symmetry": "A2u (∥ c)", "relative_intensity": 6, "raman_active": false, "kinetic_energy": "Br 89%"}, {"frequency_cm-1": 76, "symmetry": "B1g", "relative_intensity": null, "raman_active": true, "kinetic_energy": "Br 99%"}, {"frequency_cm-1": 81, "symmetry": "Eg", "relative_intensity": null, "raman_active": true, "kinetic_energy": "Br 100%", "motion": "stretches Pb–Br"}, {"frequency_cm-1": 81, "symmetry": "Eu (⊥ c)", "relative_intensity": 43, "raman_active": false, "kinetic_energy": "K 84%"}, {"frequency_cm-1": 85, "symmetry": "A2g", "relative_intensity": null, "raman_active": false, "kinetic_energy": "Br 53%, K 28%, Pb 19%"}, {"frequency_cm-1": 87, "symmetry": "Eg", "relative_intensity": null, "raman_active": true, "kinetic_energy": "K 77%, Br 21%"}, {"frequency_cm-1": 88, "symmetry": "A2u (∥ c)", "relative_intensity": 29, "raman_active": false, "kinetic_energy": "Br 62%, K 19%, Pb 19%"}, {"frequency_cm-1": 91, "symmetry": "A1g", "relative_intensity": null, "raman_active": true, "kinetic_energy": "Br 94%", "motion": "stretches Pb–Br"}, {"frequency_cm-1": 93, "symmetry": "A2u (∥ c)", "relative_intensity": 4, "raman_active": false, "kinetic_energy": "K 62%, Br 31%"}, {"frequency_cm-1": 98, "symmetry": "A2g", "relative_intensity": null, "raman_active": false, "kinetic_energy": "K 60%, Pb 35%"}, {"frequency_cm-1": 101, "symmetry": "Eu (⊥ c)", "relative_intensity": 11, "raman_active": false, "kinetic_energy": "Br 95%", "motion": "stretches Pb–Br"}, {"frequency_cm-1": 103, "symmetry": "B2g", "relative_intensity": null, "raman_active": true, "kinetic_energy": "Br 93%", "motion": "stretches Pb–Br"}, {"frequency_cm-1": 104, "symmetry": "A1u", "relative_intensity": null, "raman_active": false, "kinetic_energy": "Br 100%"}, {"frequency_cm-1": 118, "symmetry": "Eu (⊥ c)", "relative_intensity": 3, "raman_active": false, "kinetic_energy": "Br 92%", "motion": "stretches Pb–Br"}, {"frequency_cm-1": 120, "symmetry": "Eg", "relative_intensity": null, "raman_active": true, "kinetic_energy": "Br 83%", "motion": "stretches Pb–Br"}, {"frequency_cm-1": 122, "symmetry": "B1u", "relative_intensity": null, "raman_active": false, "kinetic_energy": "Br 97%"}, {"frequency_cm-1": 137, "symmetry": "A1g", "relative_intensity": null, "raman_active": true, "kinetic_energy": "Br 95%"}, {"frequency_cm-1": 138, "symmetry": "A2u (∥ c)", "relative_intensity": 12, "raman_active": false, "kinetic_energy": "Br 71%, Pb 24%", "motion": "stretches Pb–Br"}, {"frequency_cm-1": 139, "symmetry": "Eu (⊥ c)", "relative_intensity": 8, "raman_active": false, "kinetic_energy": "Br 96%", "motion": "stretches Pb–Br"}, {"frequency_cm-1": 148, "symmetry": "B2g", "relative_intensity": null, "raman_active": true, "kinetic_energy": "Br 73%, Pb 27%", "motion": "stretches Pb–Br"}]}, "structure": {"cell": {"a": 8.353, "c": 14.127}, "sites": [["K", "4a", 0, 0, 0.25], ["Pb", "8h", 0.1622, 0.6622, 0], ["Br", "4c", 0, 0, 0], ["Br", "16l", 0.156, 0.656, 0.3596]], "relaxed_in": "r²SCAN+rVV10", "starting_structure": "a calculated one from the Materials Cloud three-dimensional crystals database, as copied in the data set Massive Atomic Diversity"}, "ground_state": {"method": "r²SCAN+rVV10", "program": "dft", "energy_above_hull_meV_per_atom": 0, "magnetic_order": "none"}, "notes_on_the_results": {"notes": ["The Born charges, as means over directions and each element's atoms, are 1.36 for K, 3.44 for Pb and −1.65 for Br. A line's dipole needn't follow from the mean Born charges, since their principal values run from 2.25 to 4.09 for Pb and from −2.58 to −0.55 for Br."]}, "run_times": {"this_property": ["r²SCAN+rVV10 finite-difference Γ-point phonons with their ground state (16 atoms, 3×3×3 k-mesh): 45 s on 16 vCPUs (AMD EPYC).", "r²SCAN DFPT permittivity and Born charges with their ground state (16 atoms, 3×3×3 k-mesh, further k-points of its own for the field's response): 9 s on 16 vCPUs (AMD EPYC).", "Together these used 14 vCPU-minutes."]}}